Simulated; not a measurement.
{"formula": "ScCrRu4Ga2", "space_group": "P4/mmm", "property": "relaxed structure and formation energy", "method": {"name": "r²SCAN", "program": "dft", "known_error": "On alloys and other crystals with few anions or none in our tests, it missed measured formation enthalpies by 0.05 eV per atom and volumes by 1.5% on average. Its competing phases and elements may have used any of our builds. Put on one zero, their energies agreed within 0.13 meV per atom in nine of ten, but about one magnetic run in fifty ended in another state."}, "notes": ["A learned potential took the relaxation's first steps, and DFT finished it. No distortion of lower symmetry was looked for, except any that an order of spins or orbitals brings, so the crystal may be unstable against one.", "The hull is built from a list of measured and predicted phases of these elements, in the same method. Most of those were relaxed by a learned potential and then loosely by DFT, which in a few left the potential's cell as it was.", "In our tests the cohesive energies of 22 transition metals missed by 0.4 eV per atom on average, and a compound carries its elements' errors in proportion.", "The states at the Fermi level are averaged over about 0.1 eV.", "A label such as Ga1 counts that element's sites, in the structure's order.", "Our list of phases has no other structure of this formula, so none was compared.", "r²SCAN puts the magnetic metals Cr, Fe and Co too low in energy beside many of their compounds, so one that has been made can seem unstable, most of all where that element is among its competing phases. In our tests, the formation energies of CoSb, Co₂P, Zr₂Co, HfCo₂, FeGe, FeSi and Cr₃Si lay about 0.1 to 0.2 eV per atom above measured ones, but those of Pt's alloys with Cr or Fe (CrPt₃, FePt, FePt₃ and Fe₃Pt) lay about as far below."], "structure": {"cell": {"a": 4.259, "c": 6.141}, "sites": [["Sc", "1a", 0, 0, 0], ["Cr", "1d", 0.5, 0.5, 0.5], ["Ru", "4i", 0, 0.5, 0.2669], ["Ga", "1b", 0, 0, 0.5], ["Ga", "1c", 0.5, 0.5, 0]], "relaxed_in": "r²SCAN", "before_relaxation": {"source": "a calculated one from the Open Quantum Materials Database", "space_group": "P4/mmm", "cell": {"a": 4.287, "c": 6.177}, "sites": [["Sc", "1a", 0, 0, 0], ["Cr", "1d", 0.5, 0.5, 0.5], ["Ru", "4i", 0, 0.5, 0.2669], ["Ga", "1b", 0, 0, 0.5], ["Ga", "1c", 0.5, 0.5, 0]]}}, "values": {"formation_energy_eV_per_atom": -0.344, "energy_above_hull_meV_per_atom": 23, "cohesive_energy_eV_per_atom": 5.14, "band_gap_eV": 0.0, "states_at_fermi_level_per_eV_per_atom": 0.65, "unenhanced_sommerfeld_coefficient_mJ_per_K2_per_mol_of_atoms": 1.53, "density_g_per_cm3": 9.55, "volume_Å3_per_atom": 13.93, "magnetic_order": "none", "dimensions_of_bonding": 3, "is_polar": false, "nearest_neighbours_Å": {"Cr–Ru": 2.57, "Ru–Ga": 2.57, "Sc–Ru": 2.69}, "neighbours": {"Sc": "8 Ru at 2.69 Å and 6 Ga (4 at 3.01 and 2 at 3.07 Å)", "Cr": "8 Ru at 2.57 Å and 6 Ga (4 at 3.01 and 2 at 3.07 Å)", "Ru": "2 Cr at 2.57 Å, 4 Ga (2 at 2.57 and 2 at 2.69 Å), 2 Sc at 2.69 Å and 5 Ru (1 at 2.86 and 4 at 3.01 Å)", "Ga1": "8 Ru at 2.57 Å, 4 Cr at 3.01 Å and 2 Sc at 3.07 Å", "Ga2": "8 Ru at 2.69 Å, 4 Sc at 3.01 Å and 2 Cr at 3.07 Å"}, "lowest_mixture_of_other_formulas": [{"formula": "ScRu3Ga2", "space_group": "P-3m1", "share_of_atoms": 0.75, "formation_energy_eV_per_atom": -0.488, "structure_is_by_analogy": true}, {"formula": "Cr", "share_of_atoms": 0.125}, {"formula": "Ru", "share_of_atoms": 0.125}], "energy_above_that_mixture_meV_per_atom": 23}, "notes_on_the_results": {"notes": ["The formation energy is relative to hcp Sc (ferromagnetic in r²SCAN, unlike the real metal; the moments lower that metal by about 40 meV per Sc atom), antiferromagnetic bcc Cr, hcp Ru and α-Ga.", "No lower state came from starting with parallel or opposed spins. The first, coarse run had moments, which died in the relaxation."]}, "run_times": {"relaxation_and_ground_state": ["The learned potential PET-OMat, first guess at the structure, which DFT may not use (8 atoms): 11 s on 4 vCPUs (AMD EPYC).", "r²SCAN single point, 2 runs (8 atoms, spin-polarised): 27 s (96 k-points) and 32 s (256 k-points, light settings) on 4 vCPUs (AMD EPYC).", "r²SCAN relaxation, 7 runs: from 8 s (8 atoms, 768 k-points, 5 steps) to 40 s (16 atoms, 384 k-points, spin-polarised, 6 steps) on 16 vCPUs (AMD EPYC), summing to 2.6 min.", "r²SCAN single point, 14 runs: from 9 s (8 atoms, 256 k-points, light settings) to 43 s (16 atoms, 128 k-points, spin-polarised, light settings) on 4 vCPUs (AMD EPYC), summing to 6.3 min.", "r²SCAN single point, 2 runs (16 atoms, spin-polarised): 13 s (128 k-points, light settings) and 62 s (384 k-points) on 16 vCPUs (AMD EPYC).", "r²SCAN single point with band energies (8 atoms, 392 k-points, bands at 193 k-points): 12 s on 4 vCPUs (AMD EPYC).", "Together these used 93 vCPU-minutes."]}}